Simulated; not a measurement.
{"formula": "K3CoBr5", "space_group": "I4/mcm", "property": "refractive index and optical absorption", "method": {"name": "r²SCAN+U+rVV10 by independent particles, moved to HSE06's gap, without excitons, local fields, phonons or spin–orbit coupling", "program": "dft", "known_error": "We have no test on magnets, and in our tests on 54 other crystals with direct gaps over 1.2 eV, it missed the refractive index measured below the gap by 3% on average."}, "notes": ["In a magnet one shift for all transitions is crude, and those within an ion's own shell, which colour many such crystals, are missing.", "The onsets share the error of HSE06's gap. In our tests on 44 magnetic insulators of 3d metals, HSE06 missed the measured gap, mostly an edge of absorption, by 0.7 eV on average, and was usually too wide.", "Coordinates of k are in the reciprocal axes of the conventional cell.", "The remaining notes are on the crystal's structure and ground state.", "In our tests on five chlorides and bromides, the gap in r²SCAN with a U was up to 1.5 eV too narrow.", "r²SCAN+U+rVV10 can choose the wrong magnetic order, or give one to a crystal that really has none."], "caution": "The crystal's structure or ground state is in some doubt; see the notes after the results.", "structure": {"cell": {"a": 8.715, "c": 14.709}, "sites": [["K", "4a", 0, 0, 0.25], ["K", "8h", 0.1559, 0.6559, 0], ["Co", "4b", 0, 0.5, 0.25], ["Br", "4c", 0, 0, 0], ["Br", "16l", 0.1524, 0.6524, 0.3516]], "relaxed_in": "r²SCAN+U+rVV10 (U = 2.3 eV on Co)", "starting_structure": "a calculated one from the Alexandria database"}, "values": {"refractive_index_at_long_wavelengths": 1.72, "electronic_permittivity": 2.96, "refractive_index_at_589_nm": 1.75, "refractive_index_at_589_nm_by_polarisation": {"across c": 1.75, "along c": 1.76}, "birefringence_at_long_wavelengths": 0.016, "birefringence_at_589_nm": 0.018, "abbe_number": 31, "onset_of_direct_absorption_at_1_per_μm_eV": 3.95, "onset_above_band_gap_eV": 0.1, "onset_of_direct_absorption_at_10_per_μm_eV": 4.14, "direct_absorption_at_589_nm_per_μm": 0, "efficiency_of_an_ideal_solar_cell_0.5_μm_thick_by_direct_absorption_percent": 0.0}, "ground_state": {"method": "r²SCAN+U+rVV10", "program": "dft", "energy_above_hull_meV_per_atom": 5, "magnetic_order": "antiferromagnetic", "kind_of_order_is_decided_in_this_method": false}, "notes_on_the_results": {"notes": ["Every transition is moved up by 0.97 eV, which makes the least direct gap 3.85 eV, as in HSE06. That is also its band gap.", "The transition across r²SCAN+U+rVV10's least direct gap, at the zone-boundary point k = (0, 0, 1), is forbidden or nearly so: its Kane energy 2|p|²/m is under 0.01 eV. No transition at that point up to 3.0 eV higher has a mean Kane energy of 1 eV.", "The polarisations' onsets lie close together: their spread, from where one reaches 1 per μm to where all do, is 0.07 eV.", "Up to 11 eV, the mean ε₂, smoothed by 0.1 eV, has 5 peaks, of which the lowest in energy and the most prominent are 0.62 at 4.1 eV, 1.2 at 6.5 eV, 3.1 at 7.7 eV and 5.1 at 8.8 eV.", "The remaining notes are on the crystal's structure and ground state.", "The magnetic order is undecided, since the lowest states are too close to rank with confidence.", "The gap depends on the order: in r²SCAN+U+rVV10 and on the same k-points, another state, with a net moment of 3.0 μB per formula unit, has a gap that is 0.10 eV narrower."]}, "run_times": {"this_property": ["HSE06 single point with band energies (18 atoms, 16 k-points, bands at 2 k-points, spin-polarised): 1.7 min on 16 vCPUs (Intel Xeon).", "r²SCAN+U+rVV10 single point with independent-particle optics (18 atoms, 75 k-points, 186 bands, k·p interpolation between the k-points, spin-polarised): 96 s on 16 vCPUs (Intel Xeon).", "r²SCAN+U+rVV10 single point with independent-particle optics (18 atoms, 75 k-points, 1 k-point for the optics, 51 empty bands, spin-polarised): 1.8 min on 16 vCPUs (Intel Xeon).", "Together these used 81 vCPU-minutes."]}}